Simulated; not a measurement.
{"formula": "BaCu2Al", "space_group": "P6_3/mmc", "property": "electric field gradients and quadrupole couplings", "method": {"name": "r²SCAN", "program": "dft", "known_error": "In our tests on 74 crystals, 83 quadrupole couplings of various elements lay typically 10% from the measured ones, and within 25% four times in five, though small ones can be far off."}, "notes": ["The gradients are for atoms at rest. Vzz is the tensor's principal value of largest size. A coupling is the size of eQVzz/h, for the isotope's tabulated quadrupole moment Q (Stone, IAEA, INDC(NDS)-0833, 2021)."], "caution": "Some of these results are doubtful; see the notes after them.", "values": {"sites": {"Ba": {"Vzz_1e21_V_per_m2": -18.6, "asymmetry": 0.0, "isotope": "137Ba", "quadrupole_coupling_size_MHz": 106, "highest_NQR_line_MHz": 53.0}, "Cu": {"Vzz_1e21_V_per_m2": 6.06, "asymmetry": 0.0, "Vzz_axis": "along c", "isotope": "63Cu", "quadrupole_coupling_size_MHz": 32.2, "highest_NQR_line_MHz": 16.1}, "Al": {"Vzz_1e21_V_per_m2": 3.33, "asymmetry": 0.0, "isotope": "27Al", "quadrupole_coupling_size_MHz": 11.8, "highest_NQR_line_MHz": 3.54}}}, "structure": {"cell": {"a": 4.298, "c": 11.491}, "sites": [["Ba", "2c", "1/3", "2/3", 0.25], ["Cu", "4f", "1/3", "2/3", 0.5267], ["Al", "2a", 0, 0, 0]], "relaxed_in": "r²SCAN", "starting_structure": "a calculated one from the Alexandria database"}, "ground_state": {"method": "r²SCAN", "program": "dft", "energy_above_hull_meV_per_atom": 0, "magnetic_order": "none"}, "notes_on_the_results": {"notes": ["By Löwdin's projections, Cu's d orbitals hold 9.74 electrons, and dxy + dx²−y² − (dxz + dyz)/2 − dz² is −0.05, with z along the axis of Vzz. These counts move charge from anions to cations, so they compare only between sites with like neighbours, and to about 0.03 electron. A positive imbalance makes Vzz more positive, but uneven p orbitals, which aren't counted, often outweigh it.", "At Ba and Al, a coarser mesh of k-points may change the gradient by up to a quarter, or by 0.04 × 10²¹ V/m² where it is small."]}, "run_times": {"this_property": ["r²SCAN single point with electric field gradients (8 atoms, 2,527 k-points): 9 s on 16 vCPUs (AMD EPYC).", "r²SCAN single point with electric field gradients (8 atoms, 1,350 k-points): 17 s on 4 vCPUs (AMD EPYC).", "r²SCAN single point (8 atoms, 720 k-points): 17 s on 4 vCPUs (AMD EPYC).", "Together these used 4.7 vCPU-minutes."]}}